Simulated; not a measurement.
{"formula": "RuI2Cl", "space_group": "Amm2", "property": "optical response and colour of a metal", "method": {"name": "r²SCAN+rVV10", "program": "dft", "known_error": "In our tests on 21 metals, its reflectance near 633 nm missed the measured one by 4 percentage points in the median, but by 19 to 28 in copper, TiN and AuAl₂, and in an earlier test by 38 in VN."}, "notes": ["The spectrum is that of independent particles, without local fields or spin–orbit coupling. The free electrons' damping isn't calculated, but taken as 0.1 eV. The transitions between bands are smeared by 0.1 eV, and their lifetimes, which would smooth peaks and dips, are left out.", "A reflectance is a flat surface's at normal incidence, and the colour is that of its mirror reflection in daylight. They and ε are means over polarisations. The film is free-standing and has that mean ε, and the sunlight is AM1.5G. The sphere is far smaller than the wavelength, and a value for a range is a mean over photon energy. The dip is the lowest clear local minimum from 390 to 750 nm, and its place is only rough.", "Local fields would change ε most for light polarised perpendicular to its chains."], "caution": "Some of these results are doubtful; see the notes after them.", "structure": {"cell": {"a": 6.002, "b": 11.639, "c": 6.878}, "sites": [["Ru", "4c", 0.2788, 0, 0], ["I", "2a", 0, 0, 0.3117], ["I", "2b", 0.5, 0, 0.6669], ["I", "4d", 0, 0.1583, 0.8526], ["Cl", "4e", 0.5, 0.1463, 0.1429]], "relaxed_in": "r²SCAN+rVV10", "starting_structure": "a calculated one from the Open Quantum Materials Database"}, "values": {"unscreened_plasma_energy_of_free_electrons_eV": null, "polarisation_of_plasmon_and_onset": "none, as they are those of the mean ε", "lowest_plasmon_eV": null, "interband_onset_eV": null, "reflectance_percent": {"450 nm": 32, "550 nm": 30, "633 nm": 29, "650 nm": 30}, "permittivity_at_633_nm": {"ε1": 6.7, "ε2": 5.4}, "dip_in_reflectance": {"wavelength_nm": 610, "reflectance_percent": 28}, "interband_ε2": {"0.5 eV": 4.1, "0.75 eV": 3.3, "1 eV": 1.0, "1.25 eV": 2.1, "1.5 eV": 3.2, "2 eV": 5.1, "3 eV": 5.8, "5 eV": 3.0}, "colour_CIELAB": {"L*": 62, "a*": -2, "b*": -1, "C*": 3}, "sunlight_absorbed_by_an_opaque_piece_percent": 71, "daylight_through_a_10_nm_film_percent": 53, "width_of_hyperbolic_range_eV": 0.0, "absorption_of_a_small_sphere_in_water_um2_per_um3": {"400 to 700 nm": 13, "700 to 1350 nm": 1.8}, "mean_interband_ε2_from_800_to_2500_nm": 2.6}, "ground_state": {"method": "r²SCAN+rVV10", "program": "dft", "energy_above_hull_meV_per_atom": 17, "magnetic_order": "none"}, "notes_on_the_results": {"notes": ["In this method it is a semimetal, whose few free carriers depend on how the Fermi level is smeared. Their plasma energy comes out about 0.2 eV, which is too rough to count as a value, and the plasmon gets none either.", "Up to 8 eV, the mean ε₂ of the transitions between bands has 5 peaks, of which the lowest in energy and the most prominent are 4.7 at 0.6 eV, 8.2 at 1.8 eV, 7.6 at 2.6 eV and 5.4 at 4.6 eV. It is already over 1 at 0.3 eV, the lowest energy that is looked at, so no onset is given.", "At 633 nm, by axis, ε is 4.4 + 10i along a, 8.0 + 1.3i along b and 7.6 + 4.7i along c. Depending on the polarisation, it reflects 37% along a, 23% along b and 27% along c, a contrast of 14 points.", "Between 0.5 and 5 eV, a small sphere of it in water absorbs with its most prominent peak at 4.00 eV, where its cross-section for each volume is 41 μm² per μm³ and ε is 0.05 + 5.6i for the polarisation that absorbs most. The sphere's plasmon needs ε₁ near −3.5 and a small ε₂.", "From 4.69 eV to 5.67 eV, ε₁ is negative for one polarisation and positive for another, and that is the widest of several such stretches. But to count as hyperbolic it has to be larger in size than ε₂ in both, and no such range is 0.05 eV wide. Within that stretch it comes nearest at 4.88 eV, where ε is −2.1 + 5.0i along a, 3.8 + 2.5i along b and 2.6 + 3.1i along c.", "The remaining notes are on the crystal's structure and ground state.", "The ground state's bands, in r²SCAN+rVV10, touch or overlap only slightly, and that functional can close a real gap.", "Spin–orbit coupling takes the ground state's density of states at the Fermi level from 0.11 to 0.06 per eV per atom."]}, "run_times": {"this_property": ["r²SCAN+rVV10 single point with independent-particle optics (8 atoms, 256 k-points, 64-point k-mesh for the optics, 134 bands, k·p interpolation between the k-points): 1.7 min on 4 vCPUs (Intel Xeon)."]}}